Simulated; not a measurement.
{"step": "Al(dmap)Cl2* → AlCl2* + dmap*", "abbreviations": {"dmap": "1-dimethylamino-2-propoxide, C5H12NO"}, "face": "NiAl(110)", "about": "Part of a network of reactions for the thermal atomic layer deposition of NiAl on itself. The slab was cut from the crystal at rev-vdW-DF2's lattice (a = 2.881 Å), and is 6.2 Å thick, with its lowest 50% of atoms held and Al and Ni outermost. In rev-vdW-DF2 it had the lowest surface energy of 8 endings of 5 low-index faces that aren't polar, each in its smallest cell, at chemical potentials midway between those of the film's equilibria with its two neighbouring solids. In rev-vdW-DF2's tests of this slab with Cl, CO and an adatom, a finer k-mesh than the energies' moved an energy of adsorption by up to 0.02 eV (1.2%), a wider cell (where the site was the same) by 0.01 eV (1.1%), and more held layers by 0.04 eV (2.9%), where the percentages are of those energies' mean size.", "method": "Plane-wave PAW DFT in our DFT code. rev-vdW-DF2 made the structures and vibrations, from starts that learned potentials proposed, and r²SCAN+rVV10, optB88-vdW and RPBE are single points on those structures. optB88-vdW is close kin to rev-vdW-DF2, so their agreement shows little, and RPBE has no dispersion, so it binds large fragments too weakly. A star marks what is adsorbed. Each fragment is alone in its cell on a clean face, where a film that grows is crowded and rough. Energies are electronic, with no zero-point energy unless they say so. The slab is Al56Ni56, with its lowest 56 atoms held, in a cell of 1.64 nm² by 25 Å, with a dipole correction. Its k-mesh is 2×2 shifted for structures and 3×3 for energies, which are extrapolated from a Gaussian smearing of 0.2 eV. Each energy had a search for lower electronic states. rev-vdW-DF2's also tested for a magnet, and the other methods have spin only where it found one. Wavenumbers are with the slab held still, so by the reduced mass the stretch of a bond to one of its atoms is too low, by up to about half where that atom is much the lighter. Reactants and products are each at their lowest found, and apart, from runs that aren't among those timed here. Free molecules and solids were relaxed in rev-vdW-DF2 too, in cells and meshes of their own, and each method has one cutoff for them and the slab. Atoms count as bonded within 1.22 times the sum of their covalent radii plus 0.1 Å, and hollows of different stacking aren't told apart.", "search": "The learned potential PET-MAD began 32 scans, and refined the lowest, which it also tried at 24 other places. Another learned potential climbed from 32 copies of the lowest tops. DFT tried 3 of the lowest paths, and a lower one may exist. Moves between sites and conformers are taken to be faster than the step. One calculator jumped between all these structures, which is the likely cause of any warning on its trajectory's energy.", "known_errors": ["Against 15 barriers of small molecules on Ru, Rh, Ir and NiAl, derived from measurements (three are those of functionals that match molecular beams, one of them RPBE), the mean absolute error was 0.41 eV (46% of the mean size) in rev-vdW-DF2, 0.50 (55%) in r²SCAN+rVV10, 0.35 (39%) in optB88-vdW and 0.16 (18%) in RPBE. On average rev-vdW-DF2 put the 7 from the gas 0.56 eV (77%) too low, the 5 splittings on the surface 0.29 eV (31%) too low and the 3 recombinations 0.28 eV (22%) too high. In rev-vdW-DF2, 29 differences between them of over 0.2 eV (0.87 on average) were 58% off, and 86% had the right sign. So rev-vdW-DF2 missed our pass mark (0.2 eV and 25%, with differences under 50% off and 85% right in sign). RPBE met it. Trends between faces are barely tested. No measured case had a halogen, a precursor or a large ligand, or was on Mo or a silicide.", "In all 26 whole reactions that were checked against tabulated enthalpies (of metal halides, carbonyls and RuO₄), all four methods put the way from the gaseous precursor to the film too far uphill, by a mean 1.6 to 1.9 eV a molecule (47% to 57% of the mean size). Their spread doesn't show this error, and how it's shared among the steps is unknown.", "A random 162 steps were searched again on PET-MAD alone, about three times as hard and from another seed. In rev-vdW-DF2 its top was over 0.1 eV lower (about 14% of a typical barrier) in 24, and that much higher in 11. Only 10 of the lower ones were converged saddles that lead to the products, and those were at most 0.5 eV lower.", "As a test of the program alone, VASP made r²SCAN+rVV10 single points on the same structures for 1099 steps of smaller fragments without spin. Its barriers differed from our DFT code's by a mean 0.004 eV (0.6% of their mean size), and by at most 0.03."], "outcome": "The top is a saddle that was converged on DFT's forces, with a negative curvature along its mode. DFT relaxations from its two sides gave the structures before and after it. Those could stop at 0.05 eV/Å, so either may be a shelf and no true minimum. It's the highest point of a path of several stages, not all of which DFT followed.", "top_above_the_reactants_eV": {"rev-vdW-DF2": 1.25, "r²SCAN+rVV10": 1.28, "optB88-vdW": 1.26, "RPBE": 1.16, "range": "0.12 eV, 10% of their mean size (0.03 eV without RPBE)"}, "top_above_the_free_molecule_eV": {"rev-vdW-DF2": -0.5, "r²SCAN+rVV10": -0.59, "optB88-vdW": -0.59, "RPBE": 1.0, "range": "1.59 eV, 237% of their mean size (0.09 eV without RPBE)", "signs": "differ, but only by RPBE's"}, "rates": {"about": "By transition-state theory, at kT/h over the highest in free energy of the top and the two sides, with no tunnelling, diffusion or count of equivalent paths. Where two fragments meet, a constant is per site, and is to be multiplied by both coverages. The adsorbate's atoms vibrate harmonically on a rigid slab, with imaginary modes and those under 50 cm⁻¹ raised to that, which understates the entropy of what is loosely bound.", "°C": [200, 300, 400], "forward": {"rev-vdW-DF2_zero_point_change_to_the_top_eV": -0.05, "rev-vdW-DF2_prefactor_over_the_top_at_300_°C_per_s": "9.7e+12", "log10_rate_constant_per_s": {"rev-vdW-DF2": [0.2, 2.5, 4.1], "r²SCAN+rVV10": [-0.1, 2.2, 3.9], "optB88-vdW": [0.1, 2.4, 4.0], "RPBE": [1.2, 3.3, 4.8], "range": [1.3, 1.1, 0.9], "range_without_RPBE": [0.3, 0.3, 0.2]}}, "backward": {"rev-vdW-DF2_zero_point_change_to_the_top_eV": -0.01, "rev-vdW-DF2_prefactor_over_the_top_at_300_°C_per_s": "2.8e+12", "log10_rate_constant_per_s": {"rev-vdW-DF2": [7.9, 8.7, 9.3], "r²SCAN+rVV10": [7.5, 8.4, 9.0], "optB88-vdW": [8.3, 9.0, 9.5], "RPBE": [9.2, 9.8, 10.2], "range": [1.7, 1.4, 1.2], "range_without_RPBE": [0.8, 0.6, 0.5]}}, "from_the_gas": {"about": "Of an ideal gas that is trapped at every collision, and then either leaves or takes this step, on 15 sites a nm².", "collisions_per_site_and_s_at_10_Pa": [5700.0, 5200.0, 4800.0], "log10_chance_per_collision": {"rev-vdW-DF2": [-0.3, -0.8, -1.3], "r²SCAN+rVV10": [0.0, -0.2, -0.6], "optB88-vdW": [0.0, -0.2, -0.6], "RPBE": [-15.9, -13.9, -12.5], "range": [15.9, 13.7, 11.9], "range_without_RPBE": [0.3, 0.6, 0.7]}}}, "in_rev-vdW-DF2": {"apart": {"Al(dmap)Cl2*": "Al to 2 Al and 1 Ni; O to 1 Al; Cl to 1 Al", "AlCl2*": "Al to 2 Al and 2 Ni; Cl to 1 Al", "dmap*": "O to 2 Al and 1 Ni; N to 1 Al"}, "along_the_path": {"before": {"eV_against_the_top_on_the_structures_mesh": -0.44, "parting_Al1–N12_Å": 2.13, "bonded": "Al to 2 Al and 1 Ni; O to 2 Al; Cl to 1 Al"}, "top": {"eV_against_the_top_on_the_structures_mesh": 0.0, "parting_Al1–N12_Å": 3.23, "bonded": "Al to 2 Al and 2 Ni; O to 2 Al"}, "after": {"eV_against_the_top_on_the_structures_mesh": -0.05, "parting_Al1–N12_Å": 3.92, "bonded": "Al to 2 Al and 2 Ni; O to 2 Al and 1 Ni; Cl to 1 Al"}}, "at_the_top": {"bonds_to_the_slab_Å": {"Al1–Ni(s)": [2.3, 2.86], "Al1–Al(s)": [2.9, 2.99], "O8–Al(s)": [1.93, 1.96]}, "own_bonds_Å": {"C2–C6": 1.51, "C6–O8": 1.48, "C6–C9": 1.53, "C9–N12": 1.47, "N12–C13": 1.47, "N12–C17": 1.47, "Al1–Cl21": 2.15, "Al1–Cl22": 2.19}, "bader_charge_e": -0.58, "bader_charges_e": {"Al1": 1.93, "C2": 0.01, "C6": 0.41, "O8": -1.39, "C9": 0.32, "N12": -0.95, "C13": 0.31, "C17": 0.3, "Cl21": -0.81, "Cl22": -0.82}, "work_function_eV": {"clean": 4.87, "with_it": 4.48}, "d_band_centre_of_the_bonded_atoms_when_clean_eV": -1.54, "largest_move_of_a_slab_atom_Å": 0.12, "wavenumbers_cm-1": "76i 31 37 51 71 80 97 103 110 118 142 148 176 211 226 261 283 285 320 340 377 427 432 447 483 490 628 759 811 890 894 979 1012 1030 1066 1082 1138 1146 1178 1228 1292 1317 1328 1355 1380 1391 1404 1424 1429 1435 1437 1447 1454 1457 2830 2847 2854 2909 2939 2951 2960 3005 3008 3023 3037 3064", "structure_Å": "Al1 0.00 0.00 1.97; C2 -4.34 1.26 3.20; H3 -3.28 1.52 3.02; H4 -4.96 1.99 2.67; H5 -4.55 1.34 4.27; C6 -4.66 -0.13 2.71; H7 -5.74 -0.32 2.83; O8 -4.44 -0.21 1.25; C9 -3.96 -1.31 3.40; H10 -4.47 -1.46 4.37; H11 -4.18 -2.20 2.78; N12 -2.50 -1.25 3.60; C13 -2.17 -0.58 4.87; H14 -2.66 -1.07 5.73; H15 -2.47 0.47 4.84; H16 -1.08 -0.61 5.03; C17 -1.99 -2.63 3.65; H18 -2.50 -3.22 4.44; H19 -0.91 -2.63 3.86; H20 -2.17 -3.12 2.69; Cl21 1.26 -1.10 3.33; Cl22 -0.55 1.90 2.92; Al(s) -0.74 2.01 0.02; Al(s) 1.70 -1.43 -0.02; Ni(s) 1.59 1.07 -0.16; Ni(s) -0.67 -0.54 -0.16; Al(s) -3.00 0.26 0.05; Al(s) -5.39 -1.40 0.02"}}, "notes": ["Whatever has over nine atoms other than H is in a wider cell than the rest. Each energy is taken against its own cell's clean slab.", "No barrier was sought between the gas and its adsorbed state."], "run_times": ["a search for a fragment's poses with the learned potential PET-MAD (134 atoms): 1,229 s on 16 vCPUs (AMD EPYC).", "a search for a step's saddles with the learned potential PET-MAD (134 atoms): 3,701 s on 16 vCPUs (AMD EPYC).", "rev-vdW-DF2 search for a saddle and its ends in our DFT code, with the learned potential PET-MAD choosing the steps, 2 runs (134 atoms): 1,356 to 8,853 s each on 16 vCPUs (AMD EPYC).", "rev-vdW-DF2 relaxation of a slab in our DFT code (112 atoms): 39 s on 16 vCPUs (AMD EPYC).", "rev-vdW-DF2 single point on a slab in our DFT code, with a search for lower electronic states, 3 runs (112 to 134 atoms): 30 to 513 s each on 16 vCPUs (AMD EPYC).", "r²SCAN+rVV10 single point on a slab in our DFT code, with a search for lower electronic states, 2 runs (112 to 134 atoms): 181 to 465 s each on 16 vCPUs (AMD EPYC).", "optB88-vdW single point on a slab in our DFT code, with a search for lower electronic states, 2 runs (112 to 134 atoms): 49 to 77 s each on 16 vCPUs (AMD EPYC).", "RPBE single point on a slab in our DFT code, with a search for lower electronic states, 2 runs (112 to 134 atoms): 39 to 98 s each on 16 vCPUs (AMD EPYC).", "searches for saddles and their ends with a learned potential, and not DFT (134 atoms): 32 s on one shared H100.", "rev-vdW-DF2 force constants of an adsorbate by finite differences in our DFT code, 4 runs (134 atoms): 1,143 to 1,465 s each on 16 vCPUs (AMD EPYC)."]}